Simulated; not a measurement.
{"material": "R-3m Bi(0001) on Pm-3m SrHg(110)", "family": "joints between two conductors", "design": {"substrate": "SrHg", "film": "Bi", "fit": 1}, "method": "One abrupt interface between two stoichiometric slabs in vacuum, at 0 K, with the film strained to the substrate. Each crystal was relaxed beforehand in r²SCAN+rVV10 in VASP. The learned potential PET-MAD ranked its faces and endings, and with D3 chose the arrangement, and but for a ferromagnet set the film's thinning and inner displacements and each slab's far face, which DFT holds as they are. r²SCAN+rVV10 in our DFT code (PAW, 480 eV, dipole correction) relaxed up to 6 Å on each side of the interface, and the same atoms of each slab alone, for up to three pairs of endings. The values are those of the pair with the highest work of separation less what its two cuts cost in the potential.", "check_against_measurements": {"summary": "The works were compared with published values for 30 pairs. The 6 pairs of solid elements, whose values rest on estimated surface energies, were 0.27 J/m² off (root mean square), but the 24 of a metal on a carbide, nitride or boride, mostly measured as liquid drops and then raised by 28% (the median by which the solid metals' calculated surface energies exceed their liquids' measured surface tensions), were 1.3 J/m² too high on average, and their differences hardly beat predicting none (1.15 against 1.26 J/m²). The work functions of 41 faces, nearly all of elements, were 0.31 eV off, and 0.11 eV too low on average. Works between other compounds, and the distance, are unchecked. About a fifth of the library was added after this comparison: most of its magnets, ordered alloys and semimetals, every crystal of over 24 atoms, and those with Pr, Nd or a noble gas.", "properties": {"work of separation": {"bar": "missed, with an error in a change of 1.18 J/m², against a bar of 0.45 and 1.44 for predicting no change", "least_change_taken_as_resolved": "1.45 J/m²"}, "contact potential": {"bar": "missed, with an error in a change of 0.41 eV, against a bar of 0.30 and 0.82 for predicting no change", "least_change_taken_as_resolved": "0.45 eV"}}}, "warnings": ["Nothing tests whether the two crystals would react, or whether this interface could be grown. Other faces, endings or oxygen contents can give very different values."], "substrate": {"formula": "SrHg", "space_group": "Pm-3m", "lattice_lengths_A": [3.949, 3.949, 3.949], "face": "(110)", "cells_in_the_ending": 1, "outer_planes_before_relaxing": "SrHg, SrHg at 2.8 Å", "bare_work_function_eV": 2.93}, "film": {"formula": "Bi", "space_group": "R-3m", "lattice_lengths_A": [4.524, 4.524, 12.052], "face": "(0001)", "cells_in_the_ending": 1, "outer_planes_before_relaxing": "Bi, Bi at 1.6 Å", "bare_work_function_eV": 4.03}, "fit": "5 cells of Bi(0001) on 4 of SrHg(110), with [10-10] along [001], in 88.2 Å² and 70 atoms; the film is strained by +0.8% and −1.2% in the plane and +0.6% along its normal", "values": {"work_of_separation_J_per_m2": 0.91, "shortest_distance_across_A": 3.03, "contact_potential_eV": 1.11}, "standard_errors": {}, "definitions": {"work_of_separation_J_per_m2": "The energy to part the interface into two relaxed slabs, with the film still strained.", "shortest_distance_across_A": "The shortest distance between an atom of the substrate and one of the film.", "contact_potential_eV": "The film's work function less the substrate's, on the bare faces that join."}, "search": ["the learned potential PET-MAD, with D3's dispersion, relaxed 32 placings, and has a work of separation of 1.00 J/m² for this one", "SrHg ends, before relaxing and in one cell of its face, in SrHg, SrHg at 2.8 Å", "Bi ends, before relaxing and in one cell of its face, in Bi, Bi at 1.6 Å"], "other_endings": [], "bonding": "shortest distance across 3.03 Å (Bi–Hg, the film's atom first); contacts within 1.17 times their covalent radii and 0.7 Å of both atoms' shortest: Bi–Hg 2.3 per nm² at 3.03–3.04 Å, Bi–Sr 6.8 per nm² at 3.39–3.58 Å", "structure": {"cell_A": [[-7.897, 0.0, 0.0], [-3.949, -11.168, 0.0], [0.0, 0.0, 38.4]], "symbols": "Sr Hg Sr Hg Sr Hg Sr Hg Sr Hg Sr Hg Sr Hg Sr Hg Sr Hg Sr Hg Sr Hg Sr Hg Sr Hg Sr Hg Sr Hg Sr Hg Sr Hg Sr Hg Sr Hg Sr Hg Bi Bi Bi Bi Bi Bi Bi Bi Bi Bi Bi Bi Bi Bi Bi Bi Bi Bi Bi Bi Bi Bi Bi Bi Bi Bi Bi Bi Bi Bi", "substrate_atoms": 40, "positions_from_the_learned_potential_A": [[-7.9, -5.59, 7.37], [-5.93, -2.79, 7.55], [-7.9, -2.79, 10.23], [-5.92, -5.58, 10.14], [-7.9, -5.58, 12.99], [-5.92, -2.79, 12.99], [-7.88, -2.78, 15.73], [-5.91, -5.58, 15.88], [-7.86, -5.51, 18.73], [-5.9, -2.75, 18.41], [-3.95, -5.59, 7.37], [-1.98, -2.79, 7.55], [-3.95, -2.79, 10.23], [-1.98, -5.58, 10.14], [-3.95, -5.58, 12.99], [-1.97, -2.79, 12.99], [-3.97, -2.8, 15.72], [-1.97, -5.57, 15.88], [-3.91, -5.67, 18.74], [-2.01, -2.84, 18.21], [-3.95, -0.0, 7.37], [-5.93, -8.38, 7.55], [-7.9, -8.38, 10.23], [-5.92, -11.17, 10.14], [-3.95, 0.0, 12.99], [-5.92, -8.38, 12.99], [-7.92, -8.36, 15.72], [-5.9, -11.16, 15.86], [-3.88, -0.01, 18.66], [-5.96, -8.34, 18.21], [-0.0, -0.0, 7.37], [-9.88, -8.38, 7.55], [-3.95, -8.38, 10.23], [-9.87, -11.17, 10.14], [0.0, 0.0, 12.99], [-9.87, -8.38, 12.99], [-3.93, -8.38, 15.74], [-9.87, -11.16, 15.86], [-0.04, -0.0, 18.8], [-9.84, -8.42, 18.42], [-6.95, -2.23, 31.03], [-8.28, -4.46, 29.42], [-5.69, -4.47, 26.87], [-7.03, -2.23, 25.25], [-4.42, -6.69, 22.9], [-5.76, -4.38, 21.33], [-3.0, -4.46, 31.03], [-4.34, -6.69, 29.42], [-9.64, -6.71, 26.87], [-3.09, -4.48, 25.26], [-8.31, -8.96, 22.97], [-9.7, -6.8, 21.33], [-10.9, -8.93, 31.03], [-4.34, -11.16, 29.42], [-5.69, -0.0, 26.87], [-10.98, -8.94, 25.25], [-4.36, -2.22, 22.97], [-5.76, -0.0, 21.42], [-6.95, -6.69, 31.03], [-8.28, -8.92, 29.42], [-5.69, -8.94, 26.87], [-7.04, -6.69, 25.25], [-0.49, -0.01, 22.93], [-5.76, -8.92, 21.21], [-6.95, -11.16, 31.03], [-4.34, -2.22, 29.42], [-1.74, -2.24, 26.87], [-3.09, -0.0, 25.27], [-8.37, -4.49, 22.91], [-1.81, -2.26, 21.21]], "relaxed_positions_A": [[-7.9, -5.59, 7.37], [-5.93, -2.79, 7.55], [-7.9, -2.79, 10.23], [-5.92, -5.58, 10.14], [-7.9, -5.58, 12.99], [-5.92, -2.79, 12.99], [-7.88, -2.78, 15.67], [-5.9, -5.57, 15.83], [-7.88, -5.51, 18.65], [-5.91, -2.78, 18.27], [-3.95, -5.59, 7.37], [-1.98, -2.79, 7.55], [-3.95, -2.79, 10.23], [-1.98, -5.58, 10.14], [-3.95, -5.58, 12.99], [-1.97, -2.79, 12.99], [-3.95, -2.81, 15.66], [-1.97, -5.61, 15.84], [-3.93, -5.66, 18.66], [-2.0, -2.81, 18.16], [-3.95, -0.0, 7.37], [-5.93, -8.38, 7.55], [-7.9, -8.38, 10.23], [-5.92, -11.17, 10.14], [-3.95, 0.0, 12.99], [-5.92, -8.38, 12.99], [-7.9, -8.37, 15.65], [-5.89, -11.17, 15.86], [-3.91, -0.01, 18.61], [-5.96, -8.36, 18.16], [-0.0, -0.0, 7.37], [-9.88, -8.38, 7.55], [-3.95, -8.38, 10.23], [-9.87, -11.17, 10.14], [0.0, 0.0, 12.99], [-9.87, -8.38, 12.99], [-3.93, -8.39, 15.67], [-9.86, -11.17, 15.79], [0.0, 0.0, 18.71], [-9.84, -8.4, 18.27], [-6.98, -2.22, 31.06], [-8.32, -4.45, 29.45], [-5.73, -4.47, 26.9], [-7.06, -2.23, 25.26], [-4.43, -6.67, 22.87], [-5.77, -4.36, 21.29], [-3.03, -4.45, 31.06], [-4.37, -6.69, 29.45], [-9.67, -6.7, 26.9], [-3.11, -4.48, 25.29], [-8.31, -8.97, 22.97], [-9.71, -6.83, 21.29], [-10.93, -8.92, 31.06], [-4.37, -11.15, 29.45], [-5.73, 0.0, 26.9], [-11.01, -8.94, 25.26], [-4.36, -2.23, 22.96], [-5.76, -0.01, 21.45], [-6.98, -6.69, 31.06], [-8.32, -8.92, 29.45], [-5.73, -8.93, 26.9], [-7.06, -6.68, 25.29], [-0.56, -0.0, 22.86], [-5.76, -8.89, 21.14], [-6.98, -11.16, 31.06], [-4.37, -2.22, 29.45], [-1.78, -2.23, 26.9], [-3.12, 0.0, 25.31], [-8.4, -4.51, 22.87], [-1.82, -2.29, 21.14]], "largest_force_eV_per_A": 0.015}, "run_times": ["structure search with the learned potential PET-MAD and D3 (70 atoms): 105 s on 16 vCPUs (AMD EPYC).", "r²SCAN+rVV10 relaxation of a slab in our DFT code, 3 runs (30 to 70 atoms): 26 to 104 s each on 16 vCPUs (AMD EPYC).", "r²SCAN+rVV10 single point of a slab in our DFT code, 3 runs (30 to 70 atoms): 19 to 181 s each on 16 vCPUs (AMD EPYC)."]}